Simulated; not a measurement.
{"reaction": "Cr(acnac)3 → Cr(acnac)2 + acnac", "what": "Loss of acnac from tris(4-methylamino-3-penten-2-onato)chromium as a radical, in the gas", "ligands": {"acnac": "4-methylamino-3-penten-2-onato"}, "about": "Each species is calculated as one uncharged molecule in vacuum, in its lowest form found, whatever its form in a real solid, liquid or vapour. Molecules are chosen to fill series, and some have never been made.", "series": ["Loss of acnac from M(acnac)3 as a radical, in the gas", "Loss of X from CrX3 as a radical, in the gas"], "method": {"program": "The DFT code, in Gaussian basis sets, with all electrons and scalar relativity (X2C).", "structures": "Shapes, conformers and spins were searched with the learned potential OrbMol-v2. The lowest few of each spin were then relaxed in PBE0-D3(BJ), which also gave the harmonic vibrations. That used x2c-TZVPPall on C and H, and the energies' basis on other atoms.", "energies": "Single points on those structures, each with a search for lower electronic states, in x2c-TZVPPall (quadruple zeta from K on) with added diffuse functions, and with no counterpoise correction. Open shells are unrestricted, and so is a singlet where that lowers it. Each species has the spin that is lowest in ωB97M-V, which is the main method. ωB97M(2) is a double hybrid. Its second-order term can fail badly for a partly filled d shell, above all in the first row.", "thermal_terms": "An ideal gas at 1 bar, of rigid rotors with PBE0-D3(BJ)'s unscaled harmonic vibrations. The entropy of modes under about 100 cm⁻¹ is damped by Grimme's formula. Only one conformer counts, so entropies and free energies of floppy molecules are rough. All the methods share these terms, and the spin–orbit shift.", "charges_and_bond_orders": "Intrinsic charges and spin populations come from the DFT code's own form of intrinsic atomic orbitals, and bond orders are Wiberg–Mayer indices in similar orbitals.", "spin_orbit_coupling": "Only degenerate radicals' first-order lowering is counted, from their PBE0 orbitals, or for a free atom from the DFT code's built-in PBE atom."}, "check_against_measurements": "This reaction counts as unchecked, as the check had too few cases like it. On 30 measured transition metals' bond enthalpies (nearly all to F, Cl or methyl, and none of them to Zr or Hf), ωB97M-V is off by a mean of 18 kJ/mol (4.8%), and passes the marks that were set beforehand.", "check_of_the_search": "Of 139 random reactions that were searched again, with 2.5 times the effort and other random starts, 0 of 263 species and 2 of 32 saddles came out over 4 kJ/mol lower. The largest fall in a barrier was 41 kJ/mol (13%). The reaction enthalpies moved by a mean of 0.1 kJ/mol (0.04%). That leaves out 1 whose repeat hadn't ended.", "products_less_reactants": {"enthalpy_at_298_K_kJ_per_mol": {"ωB97M-V": 309.1, "PBE0-D3(BJ)": 285.9, "r²SCAN-D4": 328.9, "ωB97M(2)": 331.9}, "agreement": "The 4 values agree on its sign. They span 46 kJ/mol, or 15% of ωB97M-V's.", "its_parts_kJ_per_mol": {"ωB97M-V electronic energy": 321.0, "spin–orbit shift": 0.0, "PBE0-D3(BJ) zero-point energy": -14.8, "heating to 298 K": 2.9}, "PBE0-D3(BJ)_entropy_at_298_K_J_per_mol_K": 241, "ωB97M-V_Gibbs_energy_at_1_bar_kJ_per_mol": {"298 K": 237, "500 K": 188, "700 K": 140}, "D3(BJ)_dispersion's_part_of_PBE0's_value_kJ_per_mol": 42.2}, "the_broken_bond_in_PBE0-D3(BJ)": {"ligand": "acnac", "binds": "by 2 of its 2 possible donor atoms", "distances_Å": {"Cr–N": 2.051, "Cr–O": 1.959}, "sum_of_those_bonds'_orders": 0.81, "ligand's_intrinsic_charge_e": -0.48, "ligand's_Bader_charge_e": -0.63, "electronic_energy_to_part_the_unrelaxed_fragments_kJ_per_mol": 490, "their_relaxation_afterwards_kJ_per_mol": {"the rest": -136, "the ligand": -56}}, "ceilings_on_the_rate": {"method": "A rough ceiling, as no path was searched: the equilibrium constant, times the rate at which the two products would rejoin if every collision of hard spheres 5 Å across did so, and at most kT/h. A barrier to rejoining, a change of spin or the need to line up makes the real rate lower, perhaps by powers of ten. It's the forward rate alone, in the high-pressure limit, so a small molecule at a reactor's pressure can be far slower, and a surface far faster. The rates aren't checked against measurements, and an error of 10 kJ/mol changes one 8-fold at 300 °C. The methods share their entropies, whose error can be tenfold too, and isn't in the spread.", "200 °C": {"log10_of_the_rate_per_s": {"ωB97M-V": -11.8, "PBE0-D3(BJ)": -9.3, "r²SCAN-D4": -14.0, "ωB97M(2)": -14.3}, "spread_across_methods_in_powers_of_ten": 5.1, "in_ωB97M-V": {"set_by": "the products' parting", "ΔH_kJ_per_mol": 308, "log10_of_the_prefactor_of_exp(−ΔH/RT)_per_s": 22.1}}, "300 °C": {"log10_of_the_rate_per_s": {"ωB97M-V": -5.9, "PBE0-D3(BJ)": -3.8, "r²SCAN-D4": -7.7, "ωB97M(2)": -8.0}, "spread_across_methods_in_powers_of_ten": 4.2, "in_ωB97M-V": {"set_by": "the products' parting", "ΔH_kJ_per_mol": 307, "log10_of_the_prefactor_of_exp(−ΔH/RT)_per_s": 22.0}}, "400 °C": {"log10_of_the_rate_per_s": {"ωB97M-V": -1.8, "PBE0-D3(BJ)": 0.0, "r²SCAN-D4": -3.3, "ωB97M(2)": -3.5}, "spread_across_methods_in_powers_of_ten": 3.6, "in_ωB97M-V": {"set_by": "the products' parting", "ΔH_kJ_per_mol": 306, "log10_of_the_prefactor_of_exp(−ΔH/RT)_per_s": 21.9}}}, "species": [{"species": "Cr(acnac)3", "name": "tris(4-methylamino-3-penten-2-onato)chromium", "formula": "C18H30CrN3O3", "spin": "quartet", "⟨S²⟩_in_ωB97M-V": 3.769, "spins_tried": ["doublet", "quartet"], "starts_relaxed": {"by the learned potential": 38, "by DFT, until clearly higher": 3}, "in_PBE0-D3(BJ)": {"bonds_to_the_centre": [{"ligand": "acnac", "count": 3, "binds": "by 2 of its 2 possible donor atoms", "distances_Å": {"Cr–N": 2.052, "Cr–O": 1.951}, "sum_of_those_bonds'_orders": 0.81, "ligand's_intrinsic_charge_e": -0.47}], "angles_degrees": {"N–Cr–N": [90, 92, 176], "N–Cr–O": [88, 89, 93, 175], "O–Cr–O": [87, 92, 177]}, "centre's_charge_e": {"intrinsic": 1.42, "Bader": 1.86}, "centre's_intrinsic_spin_population": 2.97, "dipole_moment_D": 2.22, "highest_filled_level_eV": -5.17, "orbital_gap_eV": 4.17, "zero_point_energy_kJ_per_mol": 1215.1, "entropy_at_298_K_J_per_mol_K": 780, "strongest_harmonic_infrared_bands_[cm⁻¹,km/mol]": [[1460, 244], [1472, 145], [1533, 375], [1574, 1283], [1656, 846]], "atoms_Å": "Cr 0.000 0.000 0.000; C -1.591 -2.854 -2.910; C -0.735 -1.823 -2.227; N -0.865 -1.601 -0.949; C -1.782 -2.412 -0.178; C 0.212 -1.158 -3.047; C 1.206 -0.313 -2.602; C 2.226 0.215 -3.566; O 1.365 0.065 -1.392; H -1.473 -2.796 -3.989; H -1.314 -3.862 -2.593; H -2.645 -2.716 -2.662; H -1.791 -3.455 -0.501; H -2.804 -2.022 -0.240; H -1.490 -2.380 0.869; H 0.197 -1.395 -4.101; H 2.076 -0.159 -4.576; H 3.226 -0.060 -3.222; H 2.178 1.306 -3.573; C 2.024 -2.104 3.262; C 1.038 -1.298 2.465; N 1.101 -1.284 1.160; C 2.059 -2.142 0.495; C 0.054 -0.596 3.205; C -1.088 -0.034 2.663; C -2.147 0.528 3.561; O -1.350 0.030 1.419; H 1.941 -1.875 4.322; H 3.047 -1.911 2.935; H 1.842 -3.174 3.132; H 2.103 -3.139 0.941; H 3.069 -1.716 0.518; H 1.776 -2.248 -0.549; H 0.141 -0.613 4.281; H -2.299 1.580 3.306; H -1.893 0.440 4.616; H -3.092 0.014 3.371; C 0.859 3.872 1.834; C 0.238 2.768 1.025; N 0.882 1.649 0.834; C 2.257 1.538 1.263; C -1.033 3.035 0.463; C -1.621 2.294 -0.546; C -2.863 2.802 -1.214; O -1.178 1.191 -1.006; H 1.668 4.352 1.277; H 1.287 3.489 2.762; H 0.120 4.634 2.071; H 2.749 0.773 0.664; H 2.813 2.469 1.131; H 2.325 1.243 2.317; H -1.508 3.966 0.740; H -3.173 3.774 -0.835; H -2.691 2.870 -2.290; H -3.669 2.080 -1.062"}}, {"species": "Cr(acnac)2", "name": "bis(4-methylamino-3-penten-2-onato)chromium", "formula": "C12H20CrN2O2", "spin": "quintet", "⟨S²⟩_in_ωB97M-V": 6.012, "spins_tried": ["singlet", "triplet", "quintet"], "starts_relaxed": {"by the learned potential": 46, "by DFT, until clearly higher": 5}, "in_PBE0-D3(BJ)": {"bonds_to_the_centre": [{"ligand": "acnac", "count": 2, "binds": "by 2 of its 2 possible donor atoms", "distances_Å": {"Cr–N": 2.077, "Cr–O": 1.954}, "sum_of_those_bonds'_orders": 0.76, "ligand's_intrinsic_charge_e": -0.56}], "angles_degrees": {"N–Cr–N": [175], "N–Cr–O": [89, 91], "O–Cr–O": [173]}, "centre's_charge_e": {"intrinsic": 1.13, "Bader": 1.42}, "centre's_intrinsic_spin_population": 3.96, "dipole_moment_D": 0.16, "highest_filled_level_eV": -5.01, "orbital_gap_eV": 3.98, "zero_point_energy_kJ_per_mol": 809.2, "entropy_at_298_K_J_per_mol_K": 617, "strongest_harmonic_infrared_bands_[cm⁻¹,km/mol]": [[1463, 226], [1525, 263], [1581, 1040], [1641, 602], [3017, 143]], "atoms_Å": "Cr 0.000 0.000 0.000; C -3.746 0.846 2.207; C -2.695 0.176 1.367; N -1.571 0.797 1.102; C -1.430 2.147 1.625; C -3.020 -1.122 0.903; C -2.252 -1.895 0.061; C -2.748 -3.237 -0.388; O -1.109 -1.558 -0.400; H -4.097 1.765 1.730; H -4.599 0.190 2.359; H -3.346 1.131 3.182; H -2.221 2.808 1.256; H -0.470 2.548 1.320; H -1.467 2.165 2.719; H -3.973 -1.526 1.213; H -2.026 -4.004 -0.101; H -3.720 -3.483 0.033; H -2.816 -3.252 -1.479; C 3.745 -0.847 -2.208; C 2.731 -0.233 -1.285; N 1.506 -0.700 -1.250; C 1.195 -1.788 -2.163; C 3.196 0.851 -0.499; C 2.435 1.614 0.357; C 3.057 2.765 1.091; O 1.192 1.430 0.592; H 4.715 -0.370 -2.094; H 3.431 -0.748 -3.250; H 3.856 -1.916 -2.014; H 0.153 -2.064 -2.046; H 1.800 -2.677 -1.958; H 1.368 -1.503 -3.206; H 4.237 1.120 -0.610; H 4.115 2.879 0.864; H 2.931 2.619 2.166; H 2.533 3.687 0.828"}}, {"species": "acnac", "name": "the neutral radical of the 4-methylamino-3-penten-2-onato ligand", "formula": "C6H10NO", "smiles": "C[N]C(C)=CC(C)=O", "spin": "doublet", "⟨S²⟩_in_ωB97M-V": 0.788}], "run_times": ["search over shapes, conformers and spins, with the learned potential OrbMol-v2, 3 runs (18 to 55 atoms): 53 to 516 s each on 4 vCPUs (Intel Xeon).", "PBE0-D3(BJ) relaxations and vibrations, in the DFT code (55 atoms): 3,255 s on 32 vCPUs (AMD EPYC).", "single points in four functionals, with PBE0's charges and bond orders, in the DFT code (55 atoms): 608 s on 32 vCPUs (AMD EPYC).", "PBE0-D3(BJ) relaxations and vibrations, in the DFT code (37 atoms): 3,562 s on 16 vCPUs (Intel Xeon).", "single points in four functionals, with PBE0's charges and bond orders, in the DFT code (37 atoms): 499 s on 16 vCPUs (AMD EPYC).", "PBE0-D3(BJ) relaxations and vibrations, in the DFT code (18 atoms): 93 s on 8 vCPUs (AMD EPYC).", "single points in four functionals, with PBE0's charges and bond orders, in the DFT code (18 atoms): 47 s on 8 vCPUs (AMD EPYC).", "PBE0-D3(BJ) single points of the two unrelaxed fragments, in the DFT code (37 atoms): 45 s on 16 vCPUs (AMD EPYC)."]}